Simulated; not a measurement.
{"formula": "Ti3TcRh2", "space_group": "P4/mmm", "property": "optical response and colour of a metal", "method": {"name": "r²SCAN", "program": "dft", "known_error": "In our tests on 21 metals, its reflectance near 633 nm missed the measured one by 4 percentage points in the median, but by 19 to 28 in copper, TiN and AuAl₂, and in an earlier test by 38 in VN."}, "notes": ["The spectrum is that of independent particles, without local fields or spin–orbit coupling. The free electrons' damping isn't calculated, but taken as 0.1 eV. The transitions between bands are smeared by 0.1 eV, and their lifetimes, which would smooth peaks and dips, are left out.", "A reflectance is a flat surface's at normal incidence, and the colour is that of its mirror reflection in daylight. They and ε are means over polarisations. The film is free-standing and has that mean ε, and the sunlight is AM1.5G. The sphere is far smaller than the wavelength, and a value for a range is a mean over photon energy.", "The lowest plasmon is taken as the first energy at which ε₁ rises through zero with an ε₂ under 2, or under 5 if that zero is sharp. The strongest peak of energy loss can lie far higher. Over 8 eV ε₁ often grazes zero, so the plasmon can be many eV wide, and another zero could have counted. Its energy hasn't been tested against measurement."], "structure": {"cell": {"a": 3.106, "c": 9.161}, "sites": [["Ti", "1a", 0, 0, 0], ["Ti", "2g", 0, 0, 0.3397], ["Tc", "1d", 0.5, 0.5, 0.5], ["Rh", "2h", 0.5, 0.5, 0.1624]], "relaxed_in": "r²SCAN", "starting_structure": "a calculated one from the Open Quantum Materials Database"}, "values": {"unscreened_plasma_energy_of_free_electrons_eV": 4.27, "least_unscreened_plasma_energy_over_polarisations_eV": 3.28, "polarisation_of_plasmon_and_onset": "across c", "lowest_plasmon_eV": 10.84, "interband_onset_eV": null, "reflectance_percent": {"450 nm": 54, "550 nm": 55, "633 nm": 54, "650 nm": 54}, "permittivity_at_633_nm": {"ε1": 9.8, "ε2": 26}, "interband_ε2": {"0.5 eV": 52, "0.75 eV": 32, "1 eV": 26, "1.25 eV": 27, "1.5 eV": 28, "2 eV": 26, "3 eV": 25, "5 eV": 13}, "colour_CIELAB": {"L*": 79, "a*": -1, "b*": 0, "C*": 1}, "sunlight_absorbed_by_an_opaque_piece_percent": 43, "daylight_through_a_10_nm_film_percent": 16, "width_of_hyperbolic_range_eV": 0.0, "absorption_of_a_small_sphere_in_water_um2_per_um3": {"400 to 700 nm": 8.7, "700 to 1350 nm": 4.2}, "mean_interband_ε2_from_800_to_2500_nm": 31}, "ground_state": {"method": "r²SCAN", "program": "dft", "energy_above_hull_meV_per_atom": 5, "magnetic_order": "none"}, "notes_on_the_results": {"notes": ["The free electrons' plasma energy is 4.27 eV (4.7 across c and 3.3 along c). The plasmon is given for light polarised across c, where the crystal conducts best. That polarisation's ε₁ first rises through zero at 0.94 eV, but with an ε₂ of 26 that is too damped to count as a plasmon. The lowest zero that is sharp, or has little loss, is the plasmon at 10.84 eV.", "For light polarised across c, the ε₂ of the transitions between bands is already over 1 at 0.3 eV, the lowest energy that is looked at, so no onset is given. A clear window, in which it stays under 1 just above the plasmon, is looked for only where the plasmon lies under 5 eV.", "The absorption of a small sphere of it in water has no strong, clear peak between 0.5 and 5 eV, but rises to 34 μm² per μm³ by 5 eV. The sphere's plasmon needs ε₁ near −3.5 and a small ε₂.", "From 2.53 eV to 2.68 eV, ε₁ is negative for one polarisation and positive for another, and that is the widest of several such stretches. But to count as hyperbolic it has to be larger in size than ε₂ in both, and no such range is 0.05 eV wide. Within that stretch it comes nearest at 2.60 eV, where ε is 8.4 + 23i across c and −1.2 + 26i along c."]}, "run_times": {"this_property": ["r²SCAN single point with independent-particle optics (6 atoms, 726 k-points, 363-point k-mesh for the optics, 104 bands, k·p interpolation between the k-points): 2.1 min on 4 vCPUs (Intel Xeon)."]}}